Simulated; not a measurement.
{"formula": "K2Pt", "space_group": "Fm-3m", "property": "refractive index and optical absorption", "method": {"name": "r²SCAN by independent particles, moved to HSE06's gap, without excitons, local fields, phonons or spin–orbit coupling", "program": "dft", "known_error": "In our tests on 54 crystals with direct gaps over 1.2 eV, it missed the refractive index measured below the gap by 3% on average, while Abbe numbers were about a quarter too high, and absorption near the edge was often only half the measured."}, "notes": ["If p, d or f levels of Pt form a band edge, spin–orbit coupling mixes them, which can brighten a weak or forbidden transition, though not one that parity forbids.", "The onsets share the error of HSE06's gap. In our tests on nine compounds of Pd, Pt or Ir without moments, none an oxide, fluoride or chloride, HSE06 missed the measured gap by 0.3 eV on average, either way.", "The remaining notes are on the crystal's structure and ground state.", "In an intermetallic compound, boride, carbide or silicide of a transition metal, the gap in r²SCAN can be too wide as well as too narrow.", "With spin–orbit coupling a gap in r²SCAN is usually too narrow, so it needn't be nearer the real one than the gap without."], "caution": "Some of these results are doubtful; see the notes after them.", "structure": {"cell": {"a": 7.547}, "sites": [["K", "8c", 0.25, 0.25, 0.25], ["Pt", "4a", 0, 0, 0]], "relaxed_in": "r²SCAN", "starting_structure": "a calculated one from the Materials Project"}, "values": {"refractive_index_at_long_wavelengths": 2.29, "electronic_permittivity": 5.27, "refractive_index_at_589_nm": 2.74, "abbe_number": null, "onset_of_direct_absorption_at_1_per_μm_eV": 2.32, "onset_above_band_gap_eV": 0.07, "onset_of_direct_absorption_at_10_per_μm_eV": 2.52, "direct_absorption_at_589_nm_per_μm": 0, "efficiency_of_an_ideal_solar_cell_0.5_μm_thick_by_direct_absorption_percent": 15.3}, "ground_state": {"method": "r²SCAN", "program": "dft", "energy_above_hull_meV_per_atom": 139, "magnetic_order": "none"}, "notes_on_the_results": {"notes": ["Every transition is moved up by 0.68 eV, which makes the least direct gap 2.32 eV, as in HSE06. The band gap in HSE06 is 2.24 eV, and without phonons nothing is absorbed between the two.", "The transition across r²SCAN's least direct gap, at L, is weak: its Kane energy 2|p|²/m is 0.55 eV, as a mean over polarisations. That is summed over the 2 transitions within about 0.03 eV of the lowest. The first transition at that point whose mean Kane energy is 1 eV or more lies 1.02 eV higher.", "Up to 9 eV, the mean ε₂, smoothed, has 6 peaks, of which the lowest in energy and the most prominent are 7.9 at 3.0 eV, 11 at 3.7 eV, 5.5 at 4.8 eV and 3.7 at 6.2 eV.", "The index rises by 0.5833 from 656 to 486 nm, for an Abbe number of 3.0, which doesn't count, since the crystal absorbs at or near those wavelengths.", "Sunlight (AM1.5G) offers 9.8 mA/cm² above the band gap of 2.24 eV, of which a film 500 nm thick on a mirror, with no reflection at its front, absorbs 8.6 by direct transitions. With only the radiative loss of a perfect absorber with that gap, a film's efficiency would be 15.3%.", "Spin–orbit coupling, which is left out, narrows the least direct gap by 0.45 eV, and may move the onsets by as much. The absorption at 589 nm could then be much stronger. A solar cell's efficiency could be far from this one.", "The remaining notes are on the crystal's structure and ground state.", "An estimate puts this formula's other structure higher. It rests on a stored DFT result in the DFT code's r²SCAN+rVV10, shifted by a fit to the scale of the DFT code's r²SCAN. Only the shift depends on a structure that a learned potential relaxed."]}, "run_times": {"this_property": ["HSE06 single point with band energies (3 atoms, 5×5×5 k-mesh, bands at 3 k-points): 10 s on 16 vCPUs (AMD EPYC).", "r²SCAN single point with independent-particle optics, 2 runs (3 atoms, 6×6×6 k-mesh): 6 s (1 k-point for the optics, 12 empty bands) and 13 s (25 empty bands) on 4 vCPUs (AMD EPYC).", "Together these used 3.9 vCPU-minutes."]}}